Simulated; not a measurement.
{"formula": "Y3ScO6", "space_group": "Ia-3", "property": "Seebeck coefficient against doping and temperature", "of": {"carriers": "electrons"}, "method": {"name": "Boltzmann equation at a constant relaxation time, on HSE06's bands with spin–orbit coupling, as our own script fitted them to its levels and r²SCAN's", "program": "The DFT code and BoltzTraP2 26.3.1"}, "notes": ["BoltzTraP2 interpolated the bands from 44 k-points that symmetry leaves distinct, and misses further points near the edges by about 2 meV.", "Each mass is that of one parabolic band with as many electrons and the same conductivity or Seebeck coefficient.", "While one sign of carrier conducts, the coefficient depends on how the relaxation time changes with energy, and not on its length. The second set of values has scattering in proportion to the density of states, which in doped crystals missed measurements by more, nearly always falling short, and sometimes had the wrong sign.", "The highest power factor is sought among the dopings of 10¹⁷ to 10²¹ per cm³ that give the coefficient the carriers' own sign, and leave the Fermi level within 0.5 eV of the gap.", "Doping only moves the Fermi level in the static crystal's bands, which is crude at 10²¹ per cm³. Phonon drag and polarons are left out, and whether the crystal can be so doped or so heated isn't calculated.", "The remaining notes are on the crystal's structure and ground state.", "The gap in r²SCAN is typically 20 to 30% too narrow, by our tests."], "caution": "Some of these results are doubtful; see the notes after them.", "values": {"net_doping_per_cm3": [1e+18, 1e+19, 1e+20, 1e+21], "seebeck_coefficient_microvolt_per_K": {"300 K": [-435, -242, -86, -24], "600 K": [-527, -330, -150, -41], "900 K": [-582, -385, -197, -56]}, "seebeck_coefficient_with_scattering_by_density_of_states_microvolt_per_K": {"300 K": [-383, -194, -53, -7], "600 K": [-472, -276, -102, -6], "900 K": [-523, -326, -141, -9]}, "conductivity_over_relaxation_time_1e18_per_ohm_m_s": {"300 K": [0.043, 0.42, 3.9, 27], "600 K": [0.04, 0.39, 3.7, 26], "900 K": [0.036, 0.36, 3.4, 23]}, "fermi_level_above_the_conduction_band_bottom_eV": {"300 K": [-0.07, 0.0, 0.11, 0.45], "600 K": [-0.19, -0.07, 0.09, 0.44], "900 K": [-0.33, -0.15, 0.05, 0.41]}, "conductivity_mass_in_electron_masses": {"300 K": [0.66, 0.67, 0.72, 1.0], "600 K": [0.71, 0.72, 0.76, 1.1], "900 K": [0.78, 0.78, 0.82, 1.2]}, "seebeck_mass_in_electron_masses": {"300 K": [0.63, 0.63, 0.65, 0.8], "600 K": [0.65, 0.65, 0.66, 0.69], "900 K": [0.66, 0.66, 0.67, 0.63]}, "highest_power_factor_over_relaxation_time_1e10_W_per_m_K2_s": {"300 K": 3.2, "600 K": 8.4, "900 K": 14}, "doping_at_that_power_factor_per_cm3": {"300 K": 4e+19, "600 K": 1e+20, "900 K": 2e+20}, "seebeck_coefficient_at_that_power_factor_microvolt_per_K": {"300 K": -137, "600 K": -140, "900 K": -148}, "gap_of_these_bands_eV": 5.35}, "structure": {"cell": {"a": 10.421}, "sites": [["Y", "24d", 0.2856, 0, 0.25], ["Sc", "8a", 0, 0, 0], ["O", "48e", 0.0921, 0.1357, 0.6277]], "relaxed_in": "r²SCAN", "starting_structure": "an ordered model of a disordered alloy, made by putting other elements into a structure from the Materials Project or the Crystallography Open Database and relaxing it with the learned potential PET-OMat"}, "ground_state": {"method": "r²SCAN", "program": "dft", "energy_above_hull_meV_per_atom": 29, "magnetic_order": "none"}, "notes_on_the_results": {"notes": ["The bands are r²SCAN's, corrected by a fit to HSE06's own levels at 33 k-points. Near the edges the fit misses a point that is left out of it by about 2 meV, on average.", "The bands have a gap of 5.35 eV, against a gap of 4.32 eV in r²SCAN with spin–orbit coupling.", "Within 0.3 eV of their bottom, the conduction bands have minima at Γ (one valley).", "The remaining notes are on the crystal's structure and ground state.", "The crystal lies 29 meV per atom above another structure of this formula, one built by analogy with a form of Ho₃ScO₆, in space group R-3."], "on_the_method": {"known_error": "In our only tests with gaps over 1 eV in r²SCAN, on three oxides and TiCoSb, whose gaps reach 2.2 eV, it fell short of all 14 measured coefficients, typically by a third."}}, "run_times": {"this_property": ["r²SCAN+SOC single point with band energies, 6 runs (40 atoms, 3×3×3 k-mesh): from 16 s (bands at 4 k-points) to 46 s (bands at 24 k-points) on 16 vCPUs (AMD EPYC), summing to 3.0 min.", "Gaussian-process model of a hybrid's correction to the bands, 3 runs: 1 to 2 s each on 4 vCPUs (AMD EPYC), summing to 5 s.", "HSE06+SOC single point with band energies, 5 runs (40 atoms, 2×2×2 k-mesh, bands at 6 k-points, light settings): 2.3 to 5.3 min each on 32 vCPUs, summing to 18 min.", "BoltzTraP2, band interpolation and Boltzmann transport (40 atoms, 35 bands, 44 irreducible k-points): 9 s on 4 vCPUs (AMD EPYC).", "BoltzTraP2, band interpolation and search for valleys (40 atoms, 35 bands, 44 irreducible k-points): 3 s on 4 vCPUs (AMD EPYC).", "Together these used 10 vCPU-hours."]}}